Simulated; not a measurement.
{"material": "amorphous B₆₆H₂₁C₈N₅ at 2.464 g/cm³", "family": "covalent amorphous films", "design": {"base": "B", "second": "C", "second_percent": 8, "third": "N", "third_percent": 5, "fourth": "H", "fourth_percent": 21, "packing": 104}, "nominal_atomic_percent": {"B": 66.0, "C": 8.0, "H": 21.0, "N": 5.0}, "method": "Learned potentials (NEPs) cooled 6 melts of about 117 atoms (starting temperature 2300 to 2800 K) at 87 to 390 K/ps, at the design's density. Of several coolings of each, the amorphous one of lowest energy was annealed by the learned potential PET-MAD. The amorphous ones were 6 from NEP89. r²SCAN+rVV10 then relaxed each glass's atoms at 0 K. Springs hindered gas molecules from forming while it was hot, and where there is Si they also hinder any O from bonding to C or H. The density is an input. So fast a quench leaves far more dangling bonds than a real film has, and the composition may really crystallise or unmix. VASP then calculated the cells in r²SCAN+rVV10 at one k-point, without spin. A cell counts as relaxed if no force is over 0.15 eV/Å. A learned potential proposes how the ions follow a strain or a field, and directions in which it slides are pinned. That can leave one cell's modulus a fifth too high. The moduli are Voigt's averages, an upper bound. Neighbours are counted within 0.4 Å of the sum of their covalent radii but not across four-membered rings, and their means are over the atoms other than hydrogen. The mean bond length averages each kind of bond's median, and leaves out bonds to hydrogen. The formation energy is from the elements' crystals and molecules, whose runs had their own cutoff and k-meshes, with no correction. The electrons' responses are plain r²SCAN's. The spectrum is of independent electrons on a finer mesh, with the empty bands raised by HSE06's shift. The index is at 633 nm, from ε∞ in a finite field, with that spectrum's dispersion. A defect's absorption can pull a cell's index below √ε∞.", "check_against_measurements": {"summary": "Against measurements on deposited films, at their measured densities, this method's mean error, and its root-mean-square error in a change, were: Young's modulus 15% high and 31% (9 cases, and 4 with no value); index 31% high and 76% (10 cases, and 7 with no value); dielectric constant κ 4% low and 23% (13 cases, and 1 with no value). Over amorphous materials of all sorts, they were 1% high and 2% for 50 bond lengths, and 1% high and 13% for 53 coordination numbers. The index did no better than predicting no change. No formation energy or thermal conductivity was compared.", "properties": {"Young's modulus": {"bar": "missed, with an error in a change of 31%, against a bar of 22% and 143% for predicting no change", "least_change_taken_as_resolved": "37%"}, "dielectric constant κ": {"bar": "missed, with an error in a change of 23%, against a bar of 15% and 40% for predicting no change", "least_change_taken_as_resolved": "27%"}, "mean bond length": {"bar": "missed, with an error in a change of 2.7% among films, against a bar of 2% and 22% for predicting no change", "least_change_taken_as_resolved": "4%"}, "mean coordination number": {"bar": "missed, with an error in a change of 13% (15% among films), against a bar of 10% and 69% for predicting no change", "least_change_taken_as_resolved": "17%"}}, "failed": {"refractive index": "an error in a change of 76%, against a bar of 3.5% and 18% for predicting no change"}}, "density_g_per_cm3": {"mean": 2.464, "standard_error": 0.0, "cells": 6}, "youngs_modulus_gpa": {"mean": 367.969, "standard_error": 4.549, "cells": 6}, "mean_coordination": {"mean": 5.539, "standard_error": 0.027, "cells": 6}, "mean_bond_length_angstrom": {"mean": 1.716, "standard_error": 0.006, "cells": 6}, "formation_energy_ev_per_atom": {"mean": 0.178, "standard_error": 0.009, "cells": 6}, "pressure_gpa": {"mean": 19.736, "standard_error": 1.27, "cells": 6}, "reuss_lower_bound_on_youngs_modulus_gpa": 358.391, "neighbours": {"B": {"B": {"number": 4.996, "median_distance_angstrom": 1.754}, "C": {"number": 0.377, "median_distance_angstrom": 1.592}, "H": {"number": 0.24, "median_distance_angstrom": 1.278}, "N": {"number": 0.206, "median_distance_angstrom": 1.518}}, "C": {"B": {"number": 3.107, "median_distance_angstrom": 1.592}, "C": {"number": 0.393, "median_distance_angstrom": 1.489}, "H": {"number": 0.732, "median_distance_angstrom": 1.082}, "N": {"number": 0.054, "median_distance_angstrom": 1.488}}, "H": {"B": {"number": 0.755, "median_distance_angstrom": 1.278}, "C": {"number": 0.279, "median_distance_angstrom": 1.082}, "N": {"number": 0.252, "median_distance_angstrom": 1.023}}, "N": {"B": {"number": 2.714, "median_distance_angstrom": 1.518}, "C": {"number": 0.086, "median_distance_angstrom": 1.488}, "H": {"number": 1.057, "median_distance_angstrom": 1.023}}}, "notes_on_the_results": {"remarks": ["Cell 1 gave no response to a field. Its ε∞ was very uneven or far too large, as a level in the gap can make it, and is left out.", "Cell 2 gave no response to a field. Its ε∞ was very uneven or far too large, as a level in the gap can make it, and is left out.", "Cell 3 gave no response to a field. Its ε∞ was very uneven or far too large, as a level in the gap can make it, and is left out.", "Cell 4 gave no response to a field. The electrons didn't reach self-consistency.", "HSE06's highest filled and lowest empty levels at Γ, which may be a defect's, lie 0.73, 0.42, 0.74, 1.15 eV apart in the cells. It puts the six levels on each side of the gap 0.56 eV further apart, on average, than r²SCAN does."]}, "run_times": ["melt and quenches on learned NEPs in LAMMPS, and an anneal on PET-MAD-S 1.6, 6 runs (115 to 120 atoms): 7,646 to 8,098 s each on 4 vCPUs (AMD EPYC).", "r²SCAN+rVV10 relaxation in VASP, 6 runs (115 to 120 atoms): 381 to 2,119 s each on 16 vCPUs (AMD EPYC, Intel Xeon).", "r²SCAN response to a field in VASP, 3 runs (115 to 120 atoms): 812 to 1,172 s each on 16 vCPUs (AMD EPYC).", "r²SCAN+rVV10 force constants in VASP, with no result: 326 s on 16 vCPUs (AMD EPYC).", "r²SCAN+rVV10 elastic constants in VASP, 6 runs (115 to 120 atoms): 692 to 1,426 s each on 16 vCPUs (AMD EPYC, Intel Xeon).", "HSE06 levels in VASP, 4 runs (115 to 120 atoms): 47 to 66 s each on 16 vCPUs (AMD EPYC, Intel Xeon).", "r²SCAN optical spectrum in VASP, 4 runs (115 to 120 atoms): 139 to 281 s each on 16 vCPUs (AMD EPYC, Intel Xeon).", "r²SCAN+rVV10 force constants in VASP, 2 runs (117 to 120 atoms): 461 to 681 s each on 16 vCPUs (AMD EPYC).", "r²SCAN response to a field in VASP, with no result: 2,628 s on 16 vCPUs (AMD EPYC)."]}